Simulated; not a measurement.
{"series": "Permittivity and gap: perovskite SrTiO₃ with 2 Ca for Sr and 2 M for Ti in 8 formula units, with its cations in a quasi-random order, stress-free", "what_changes": "M", "about": "These values are gathered from the members' own records, and the series may have further members that aren't given here. A pair of members is compared in the methods that have both. The methods disagree on it if two put it in opposite orders, each by more than any stated margin, and it's otherwise too close to tell if one is within that margin. Signs are counted likewise. A percentage is null where the mean size is within the margin. Agreement between methods doesn't show that they're right.", "quantities": [{"quantity": "1000 over the mean static permittivity", "methods_and_checks": ["DFT in VASP at 0 K, in small ordered cells, from structures that the learned potential PET-MAD proposed. Each functional has its own relaxations. A ferroelectric cell's permittivity is that of one frozen domain. So a dopant or strain that makes it more polar can lower it here, and yet raise it at room temperature, by bringing the Curie point nearer. No such permittivity has a check against measurements. Of the checks against measurements that bear on such cells, r²SCAN+rVV10 passed 2 and missed 3, as the members' records say. It missed the check of changes with doping and alloying. A doped cell is one arrangement in one shape of cell, either of which can decide the sign of a change. Undoped SrTiO₃ is slightly ferroelectric here in r²SCAN+rVV10 and PBEsol, but not in the LDA, so a change that undoes this can raise its permittivity. The real crystal isn't polar even when cold, because of its ions' quantum motion, which is left out here."], "members": [{"member": "Hf", "note": "As the cell repeats, its added Ca and Hf atoms form endless rows of sites under 4 Å apart. Its own record lists a doubt."}, {"member": "Zr", "note": "As the cell repeats, its added Ca and Zr atoms form endless rows of sites under 4 Å apart. Its own record lists a doubt."}]}, {"quantity": "the permittivity between fields of ±1 MV/cm along the most polarisable axis", "methods_and_checks": ["DFT in VASP at 0 K, in small ordered cells, from structures that the learned potential PET-MAD proposed. Each functional has its own relaxations. Of the checks against measurements that bear on such cells, r²SCAN+rVV10 passed none and missed 1, as the members' records say. A doped cell is one arrangement in one shape of cell, either of which can decide the sign of a change."], "members": [{"member": "Hf", "note": "As the cell repeats, its added Ca and Hf atoms form endless rows of sites under 4 Å apart. Its own record lists a doubt."}, {"member": "Zr", "note": "As the cell repeats, its added Ca and Zr atoms form endless rows of sites under 4 Å apart. Its own record lists a doubt."}]}, {"quantity": "the gap, in eV", "methods_and_checks": ["DFT in VASP at 0 K, in small ordered cells, from structures that the learned potential PET-MAD proposed. Each functional has its own relaxations, but for the hybrids and any G₀W₀, which are on the r²SCAN+rVV10 structures. Of the checks against measurements that bear on such cells, HSE06 passed 1 and missed none, as the members' records say. A doped cell is one arrangement in one shape of cell, either of which can decide the sign of a change."], "members": [{"member": "Hf", "note": "As the cell repeats, its added Ca and Hf atoms form endless rows of sites under 4 Å apart. Its own record lists a doubt.", "r²SCAN+rVV10": 2.82, "PBEsol": 2.47, "LDA": 2.39, "HSE06": 3.97, "dielectric-dependent hybrid": 4.09}, {"member": "Zr", "note": "As the cell repeats, its added Ca and Zr atoms form endless rows of sites under 4 Å apart. Its own record lists a doubt.", "r²SCAN+rVV10": 2.84, "PBEsol": 2.48, "LDA": 2.41, "HSE06": 3.99, "dielectric-dependent hybrid": 4.1}], "agreement": {"margin": 0.02, "all methods": {"on_each_member's_sign": {"agree": 2, "disagree": 0}, "on_each_pair's_order": {"agree": 0, "disagree": 0, "too_close_to_tell": 1}}, "PBEsol against r²SCAN+rVV10": {"on_each_member's_sign": {"agree": 2, "disagree": 0}, "on_each_pair's_order": {"agree": 0, "disagree": 0, "too_close_to_tell": 1}, "mean_difference": -0.355, "mean_absolute_difference_as_percent_of_the_mean_size": 12.5, "mean_absolute_difference_in_changes_between_members_as_percent_of_their_mean_size": 50.0}, "LDA against r²SCAN+rVV10": {"on_each_member's_sign": {"agree": 2, "disagree": 0}, "on_each_pair's_order": {"agree": 0, "disagree": 0, "too_close_to_tell": 1}, "mean_difference": -0.43, "mean_absolute_difference_as_percent_of_the_mean_size": 15.2, "mean_absolute_difference_in_changes_between_members_as_percent_of_their_mean_size": 0.0}, "HSE06 against r²SCAN+rVV10": {"on_each_member's_sign": {"agree": 2, "disagree": 0}, "on_each_pair's_order": {"agree": 0, "disagree": 0, "too_close_to_tell": 1}, "mean_difference": 1.15, "mean_absolute_difference_as_percent_of_the_mean_size": 40.6, "mean_absolute_difference_in_changes_between_members_as_percent_of_their_mean_size": 0.0}, "dielectric-dependent hybrid against r²SCAN+rVV10": {"on_each_member's_sign": {"agree": 2, "disagree": 0}, "on_each_pair's_order": {"agree": 0, "disagree": 0, "too_close_to_tell": 1}, "mean_difference": 1.26, "mean_absolute_difference_as_percent_of_the_mean_size": 44.7, "mean_absolute_difference_in_changes_between_members_as_percent_of_their_mean_size": 50.0}}}]}